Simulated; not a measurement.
{"formula": "BaV8O16", "space_group": "P-1", "property": "magnetic ground state among collinear orders", "method": {"name": "r²SCAN", "program": "dft", "known_error": "On oxides and halides that come out as metals without a U in our tests, it told rightly whether a magnet has a net moment or is an antiferromagnet in 25 of 44, and gave moments to 32 of 38 that have no magnetic order. Its competing phases and elements may have used any of our builds. Put on one zero, their energies agreed within 0.13 meV per atom in nine of ten, but about one magnetic run in fifty ended in another state."}, "notes": ["The moments are spins alone, and a site's is that within a sphere whose radius is about 0.4 of its atom's shortest bond.", "A label such as V1 counts that element's sites, in the structure's order.", "The polarisation is averaged over about 0.1 eV.", "Without a U, r²SCAN can turn an insulating oxide or halide with moments into a metal.", "r²SCAN can give a metal moments that are too large, or that the real one lacks, and can choose the wrong order."], "caution": "Some of these results are doubtful; see the notes after them.", "values": {"magnetic_order": "ferromagnetic", "kind_of_order_is_decided_in_this_method": true, "net_moment_μB_per_formula_unit": 10.0, "magnetisation_T": 0.41, "site_moments_μB": {"V1": 1.01, "V2": 1.02, "V3": 1.0, "V4": 1.0, "O1": -0.08, "O3": -0.08, "O6": -0.09, "O8": -0.09}, "spin_polarisation_at_fermi_level_percent": 100, "whole_band_gap_of_the_insulating_spin_eV": 3.48, "list_of_orders": [{"order": "parallel spins", "energy_meV_per_magnetic_atom": 0}, {"order": "spins opposed in none of the V2–V3 pairs at 2.83 Å, none of the V4–V4 pairs at 2.99 Å, all of the V3–V3 pairs at 3.00 Å, none of the V1–V3 pairs at 3.44 Å, none of the V2–V4 pairs at 3.44 Å and none of the V1–V2 pairs at 3.46 Å", "energy_meV_per_magnetic_atom": 7.6}, {"order": "spins opposed in none of the V2–V3 pairs at 2.83 Å, all of the V4–V4 pairs at 2.99 Å, none of the V3–V3 pairs at 3.00 Å, none of the V1–V3 pairs at 3.44 Å, none of the V2–V4 pairs at 3.44 Å and none of the V1–V2 pairs at 3.46 Å", "energy_meV_per_magnetic_atom": 7.6}, {"order": "spins opposed in all of the V2–V3 pairs at 2.83 Å, none of the V4–V4 pairs at 2.99 Å, all of the V3–V3 pairs at 3.00 Å, none of the V1–V3 pairs at 3.44 Å, none of the V2–V4 pairs at 3.44 Å and none of the V1–V2 pairs at 3.46 Å", "energy_meV_per_magnetic_atom": 86}]}, "structure": {"cell": {"a": 5.67, "b": 7.239, "c": 7.242, "alpha": 87.83, "beta": 78.7, "gamma": 78.7}, "sites": [["Ba", "1a", 0, 0, 0], ["V", "2i", 0.0715, 0.524, 0.187], ["V", "2i", 0.1665, 0.8137, 0.5238], ["V", "2i", 0.3389, 0.1831, 0.4652], ["V", "2i", 0.4286, 0.4657, 0.8177], ["O", "2i", 0.0221, 0.2952, 0.6223], ["O", "2i", 0.1485, 0.0434, 0.352], ["O", "2i", 0.1691, 0.6233, 0.7054], ["O", "2i", 0.1698, 0.352, 0.9573], ["O", "2i", 0.3246, 0.6458, 0.0436], ["O", "2i", 0.3324, 0.3797, 0.2954], ["O", "2i", 0.3464, 0.9575, 0.6457], ["O", "2i", 0.4808, 0.7044, 0.3793]], "relaxed_in": "r²SCAN", "starting_structure": "a calculated one from the Alexandria database"}, "ground_state": {"method": "r²SCAN", "program": "dft", "energy_above_hull_meV_per_atom": 0}, "notes_on_the_results": {"notes": ["By their coarse meshes of k-points, the list's energies can be several meV off.", "This is the lowest state found from 45 collinear starts. The list's distances and energies, per V, are from rougher runs with fewer k-points, on the structure relaxed from parallel spins. With the two compared states relaxed and with the full k-points, the best other state lies 7.4 meV per V higher. The list leaves out further states, from +14.9 up.", "It is a half-metal, with its gap in the minority spin."]}}